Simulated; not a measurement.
{"formula": "La2Zr2O7", "space_group": "C2/m", "property": "point defect", "of": {"defect": "Mg on La's site"}, "method": {"name": "HSE06 supercell at one k-point, with the atoms held where r²SCAN left them after a search in PBEsol, and corrected for its size", "program": "VASP 6.6.1, with our DFT code for the band gap and the permittivities, and pydefect 0.10.1 for the correction", "known_error": "Only two deep acceptors' levels were checked, which were 0.06 and 0.13 eV deeper than measured; it binds localised holes less deeply than our study in r²SCAN, by up to 2 eV in the widest gaps."}, "notes": ["Charges from +3 to −1 were calculated, in a supercell of 55 atoms whose images lie 9.9 Å apart. There, at one mean-value k-point, away from Γ, VASP relaxed 17 defect structures with PBEsol, and then, with r²SCAN, the best at each charge that the defect held. A relaxation stops, often at its first step in the second functional, once it is predicted to gain under 4 meV more in the first or 8 meV in the second, and that gain is counted. One that runs out of steps may have up to 50 meV left. The size correction (after Kumagai and Oba) uses a static permittivity of 10.1 to 15.3 by axis.", "Each charge's spin was chosen at a k-point that splits degenerate levels, and in PBEsol unless another came close there, so a higher one may be the true one. This Mg has no valence electron left to give once the defect's charge is −1, so at +1 the further holes are on the host's atoms. Only the nearest neighbours are listed, so longer bonds may be left out.", "The remaining notes are on the crystal's structure and ground state.", "The gap in r²SCAN is typically 20 to 30% too narrow, by our tests."], "caution": "Some of these results are doubtful; see the notes after them.", "structure": {"cell": {"a": 7.189, "b": 10.04, "c": 5.651, "beta": 100.51}, "sites": [["La", "4g", 0, 0.3072, 0], ["Zr", "4i", 0.2531, 0, 0.4023], ["O", "2c", 0, 0, 0.5], ["O", "4i", 0.4412, 0, 0.7195], ["O", "8j", 0.2327, 0.1642, 0.2057]], "relaxed_in": "r²SCAN", "starting_structure": "a calculated one from the Alexandria database"}, "values": {"host_band_gap_eV": 5.64, "stable_charges": null, "transition_levels": [{"charges": "+2/+1", "above_valence_band_eV": null, "below_conduction_band_eV": null}, {"charges": "+1/-1", "above_valence_band_eV": null, "below_conduction_band_eV": null}]}, "ground_state": {"method": "r²SCAN", "program": "our DFT code", "energy_above_hull_meV_per_atom": 156, "magnetic_order": "none"}, "notes_on_the_results": {"notes": ["VASP then ran HSE06 on five of the defect's structures and on the perfect cell, with the atoms held. Those are the states that were stable in r²SCAN or might become so, and the hybrid hasn't tested any other charge. The valence-band top is the perfect cell's highest level, moved by r²SCAN's step from its k-point to the true top, and the gap of 5.6 eV is HSE06's by our DFT code.", "The study in r²SCAN has these doubts. At a charge of +3 the last hole lies on the host, is repelled by the defect, and is bound by less than the valence-band top moves from r²SCAN to HSE06, so that charge isn't counted. The closed shell at a charge of +1 came out unstable beside a stable open one, from whose structure it wasn't started. So a lower form or spin of it may have been missed, and its energy and levels aren't settled. By this method a hole also traps itself in the perfect crystal, by 0.74 eV, so no more than the rest of its depth binds it to the defect. Whether a charge more positive than +2 is stable isn't known, since that turns on an energy that this method can't give. The hybrid ran only on its structures, so a level beside a charge of +1 isn't settled here either.", "A charge of +3 isn't counted, since in r²SCAN the last carrier at +3 lies on the host, and is repelled by the defect.", "As the Fermi level rises through the gap, the defect's charge seems to go from +3 to +2, then +1, then −1. (+3/+2) isn't settled, and came out 0.11 eV above the valence-band top and 5.53 eV below the conduction-band bottom. (+2/+1) isn't settled, and came out 0.84 eV above the valence-band top and 4.80 eV below the conduction-band bottom. (+1/−1) isn't settled, and came out 1.01 eV above the valence-band top and 4.63 eV below the conduction-band bottom. It takes more than one electron at once, but there the charge 0 lies 0.09 eV higher, so near that a negative U isn't shown.", "Counting from the valence-band top, the study from r²SCAN's energies, in the same gap, has (+3/+2) at 0.20 eV; (+2/0) unsettled at 0.67 eV; (0/−1) at 1.25 eV. That study's energy at a charge of 0 isn't plain r²SCAN's, whose self-interaction tends to spread a carrier. The trapped hole's energy is taken from its orbital, as calculated in the same structure without that carrier. Not all of that study's levels are settled.", "At a charge of −1, it has 6 O at 2.11 to 2.61 Å, where La had 6 O at 2.35 to 2.49 Å. At a charge of +1, it has 5 O at 1.99 to 2.59 Å, where La had 6 O at 2.35 to 2.49 Å (of which 1 O is now 2.72 Å away), and lies 0.6 Å off the site, and one O atom has moved 1.5 Å towards the defect's site, and two O have formed a bond of 1.50 Å. At a charge of +2, with one unpaired electron and 92% of the atoms' spin on two O, it has 5 O at 1.96 to 2.25 Å, where La had 6 O at 2.35 to 2.49 Å (of which 1 O is now 2.89 Å away), and lies 0.8 Å off the site, and one O atom has moved 1.6 Å towards the defect's site, and two O have formed a bond of 1.37 Å. At a charge of +3, with two unpaired electrons and 77% of the atoms' spin on three O, it has 5 O at 1.99 to 2.23 Å, where La had 6 O at 2.35 to 2.49 Å (of which 1 O is now 2.86 Å away), and lies 0.7 Å off the site, and one O atom has moved 1.7 Å off its site, and two O have formed a bond of 1.32 Å.", "At a charge of +2, HSE06 leaves a force of 2.3 eV/Å, net of any in the perfect cell, on an atom, so that state might gain up to some tenths of an eV by relaxing. With self-interaction taken out, the study in r²SCAN traps a hole 1.25 eV from the valence-band top, at a charge of 0. Methods can differ by half an eV or more on such a carrier, even on one structure.", "Much of the conduction-band bottom lies on La, whose 4f levels r²SCAN misplaces, so the defect's levels are less sure than usual. That near the valence-band top, and at so high a charge, (+3/+2) may not lie in the gap at all, given the error of the correction for the cell's size.", "HSE06 often makes so wide a gap too narrow, by a few tenths of an eV or, in the widest, by over 2 eV, so levels may lie further from one edge or both than is given, and one just inside the true gap may be missed.", "The remaining notes are on the crystal's structure and ground state.", "The crystal lies 156 meV per atom above another structure of this formula, a measured one (COD 2002248) in space group Fd-3m."]}, "run_times": {"this_property": ["Our DFT code, r²SCAN single point (11 atoms, 48 k-points): 8 s on 4 vCPUs (AMD EPYC).", "Our DFT code, HSE06 single point with band energies (11 atoms, 30 k-points, bands at 3 k-points): 62 s on 16 vCPUs (AMD EPYC).", "Our DFT code, r²SCAN single point with band energies (11 atoms, 80 k-points, bands at 4 k-points): 9 s on 4 vCPUs (AMD EPYC).", "Our DFT code, r²SCAN DFPT Γ-point phonons, permittivity and Born charges with their ground state (11 atoms, 48 k-points, further k-points of its own for the field's response): 24 s on 16 vCPUs (AMD EPYC).", "pydefect, finite-size charge corrections, 30 runs: 1 to 4 s each on 4 vCPUs (AMD EPYC), summing to 71 s.", "Its runs, timed or not, include those on the perfect crystal, and the semilocal search for the defect's structures."]}}